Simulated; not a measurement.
{"formula": "BaSn2O3", "space_group": "C2/c", "property": "point defect", "of": {"defect": "Ba on Sn's site"}, "method": {"name": "r²SCAN supercell at one k-point, searched from several starting structures in PBEsol, relaxed in VASP, given its energies by single points in our DFT code, corrected for its size, and set against HSE06's band edges", "program": "VASP 6.6.1 for the supercells' structures, with our DFT code for their energies, our DFT code for the band edges and the permittivity, and pydefect 0.10.1 for the correction", "known_error": "This sort of defect wasn't checked systematically, but donors' levels deeper than 0.1 eV were 0.4 eV from measured ones on average, and anion vacancies' 0.6 eV; formation energies were 0.5 eV off for Schottky and Frenkel pairs, nearly all in halides, and a like calculation of neutral oxygen vacancies was 0.8 eV off. All those tests but the oxygen vacancies' had VASP's energies for the supercells, and not our DFT code's. The cells weren't relaxed again in our DFT code, which would usually change the energies only slightly."}, "notes": ["An electron that might trap itself beside it wasn't sought. Only the nearest neighbours are listed, so longer bonds may be left out.", "The remaining notes are on the crystal's structure and ground state.", "The gap in r²SCAN is typically 20 to 30% too narrow, by our tests."], "caution": "Some of these results are doubtful; see the notes after them.", "values": {"host_band_gap_eV": 1.73, "stable_charges": [0], "transition_levels": [], "formation_energy_with_fermi_level_at_valence_band_top_eV": {"0": 0.67}, "formation_energy_with_fermi_level_in_mid_gap_eV": 0.67, "growth_for_these_energies": {"favours_the_defect": "most", "chemical_potentials_from_elements_at_0_K_eV": {"Ba": -2.84, "Sn": 0.0}, "in_equilibrium_with": ["the phases into which the crystal would decompose, in its place", "elemental Sn", "solid BaSnO₃ from the Materials Project", "solid Ba₄Sn₃O₁₀ (structure by analogy)"]}, "opposite_growth": {"chemical_potentials_from_elements_at_0_K_eV": {"Ba": -3.9, "Sn": 0.0}, "in_equilibrium_with": ["the phases into which the crystal would decompose, in its place", "elemental Sn", "solid BaSnO₃ from the Materials Project", "solid SnO₂ from the Materials Project"], "adds_to_formation_energy_eV": 1.07}}, "structure": {"cell": {"a": 5.69, "b": 10.822, "c": 8.15, "beta": 90.79}, "sites": [["Ba", "4e", 0, 0.0126, 0.25], ["Sn", "8f", 0.0063, 0.3238, 0.5065], ["O", "4e", 0, 0.6283, 0.25], ["O", "8f", 0.1341, 0.1419, 0.5191]], "relaxed_in": "r²SCAN", "starting_structure": "a calculated one from the Open Quantum Materials Database"}, "ground_state": {"method": "r²SCAN", "program": "our DFT code", "energy_above_hull_meV_per_atom": 83, "magnetic_order": "none"}, "notes_on_the_results": {"notes": ["Charges from +2 to −2 were calculated, in a supercell of 48 atoms whose images lie 10.2 Å apart. There, at one mean-value k-point, away from Γ, VASP relaxed 18 defect structures with PBEsol, and then, with r²SCAN, the best at each charge that the defect held. A relaxation stops, often at its first step in the second functional, once it is predicted to gain under 4 meV more in the first or 8 meV in the second, and that gain is counted. One that runs out of steps may have up to 50 meV left. The size correction (after Kumagai and Oba) uses a static permittivity of 11 to 32 by axis. Of two sites it is on the one that is lowest at a charge of 0, by 0.03 eV in PBEsol. Its other charges were started only there, and on another site its levels may differ.", "Aligned by the mean electrostatic potential, HSE06's valence-band top lies 0.21 eV below r²SCAN's, and its conduction-band bottom 0.16 eV above r²SCAN's, whose gap is 1.36 eV with the supercell's settings. These values leave out spin–orbit coupling, which hardly changes the ground state's gap. Unless it is said below, a deep level stays put while those edges move, so its depth changes by that edge's shift.", "The formation energies and levels are from single points in our DFT code with r²SCAN, at the same k-point, on the structures that VASP relaxed: the perfect cell's and the defect's at charges of +2 and 0. The elements' energies are our DFT code's too, as the chemical potentials are. The structures, the spins and the orbitals that decide which states count are VASP's. So are r²SCAN's own gap and band edges above.", "The defect is neutral at every Fermi level, with no level in the gap.", "At a charge of 0, it has 3 O at 2.50 to 2.59 Å, where Sn had 3 O at 2.05 to 2.10 Å, and lies 0.6 Å off the site.", "These energies put the crystal 83 meV per atom above its competing phases of other formulas, so it is taken as level with them, which narrows the chemical potentials' range or fixes them.", "With the Fermi level at the valence-band top, the formation energy is 3.60 eV at a charge of +2. By these runs that charge is never stable, and in a larger cell the defect may not keep it.", "O₂ is taken as no richer than at 1000 K and 1 bar, and all else is at 0 K. No growth is in equilibrium with so unstable a crystal. Its own atoms' chemical potentials are on average 0.08 eV higher than those that are used, and one element's may be many times that, which would shift the formation energies, but not the levels. The supercell's shape and volume were held, and the strain around this Ba reaches its images, so the formation energies may be too high or too low.", "The remaining notes are on the crystal's structure and ground state.", "The crystal's relaxation began in space group P-1 with 12 atoms in the primitive cell, and ended within 0.03 Å of the higher symmetry of space group C2/c."]}, "run_times": {"this_property": ["Our DFT code, r²SCAN single point (12 atoms, 48 k-points): 12 s on 4 vCPUs (AMD EPYC).", "Our DFT code, r²SCAN single point (12 atoms, 168 k-points): 12 s on 16 vCPUs (AMD EPYC).", "Our DFT code, HSE06 single point with band energies (12 atoms, 75 k-points, bands at 6 k-points): 6.8 min on 16 vCPUs (AMD EPYC).", "Our DFT code, r²SCAN single point with band energies (12 atoms, 80 k-points, bands at 4 k-points): 19 s on 4 vCPUs (AMD EPYC).", "Our DFT code, r²SCAN DFPT Γ-point phonons, permittivity and Born charges with their ground state (12 atoms, 75 k-points, further k-points of its own for the field's response): 69 s on 16 vCPUs (AMD EPYC).", "Our DFT code, r²SCAN DFPT Γ-point phonons with their ground state (12 atoms, 252 k-points): 1.8 min on 16 vCPUs (AMD EPYC).", "pydefect, finite-size charge corrections, 15 runs: 2 to 4 s each on 4 vCPUs (AMD EPYC), summing to 34 s.", "Our DFT code, r²SCAN single point, 3 runs (48 atoms, 1 k-point): from 13 s to 37 s on 4 vCPUs (Intel Xeon), summing to 70 s.", "Its runs, timed or not, include those on the perfect crystal, and any on an element, but not those behind its hull of competing phases."]}}